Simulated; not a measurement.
{"formula": "GdRh", "space_group": "Pm-3m", "property": "optical response and colour of a metal", "method": {"name": "r²SCAN", "program": "dft", "known_error": "In our tests on 21 metals, its reflectance near 633 nm missed the measured one by 4 percentage points in the median, but by 19 to 28 in copper, TiN and AuAl₂, and in an earlier test by 38 in VN."}, "notes": ["The spectrum is that of independent particles, without local fields or spin–orbit coupling. The free electrons' damping isn't calculated, but taken as 0.1 eV. The transitions between bands are smeared by 0.1 eV, and their lifetimes, which would smooth peaks and dips, are left out.", "A reflectance is a flat surface's at normal incidence, and the colour is that of its mirror reflection in daylight. They and ε are means over polarisations. The film is free-standing and has that mean ε, and the sunlight is AM1.5G. The sphere is far smaller than the wavelength, and a value for a range is a mean over photon energy. The dip is the lowest clear local minimum from 390 to 750 nm, and its place is only rough.", "These are the figures of the magnetic order that is given, and can change much with that order. The plasma energy and colour can be far off if the moments are false. r²SCAN misplaces the f levels of Gd, so the transitions from or to them are unreliable.", "The lowest plasmon is taken as the first energy at which ε₁ rises through zero with an ε₂ under 2, or under 5 if that zero is sharp. The strongest peak of energy loss can lie far higher. Over 8 eV ε₁ often grazes zero, so the plasmon can be many eV wide, and another zero could have counted. Its energy hasn't been tested against measurement.", "The remaining notes are on the crystal's structure and ground state.", "r²SCAN can give a metal moments that are too large, or that the real one lacks, and can choose the wrong order."], "caution": "The crystal's structure or ground state is in some doubt; see the notes after the results.", "values": {"unscreened_plasma_energy_of_free_electrons_eV": 3.93, "lowest_plasmon_eV": 11.27, "interband_onset_eV": null, "reflectance_percent": {"450 nm": 42, "550 nm": 41, "633 nm": 50, "650 nm": 52}, "permittivity_at_633_nm": {"ε1": -2.6, "ε2": 12}, "dip_in_reflectance": {"wavelength_nm": 510, "reflectance_percent": 36}, "interband_ε2": {"0.5 eV": 93, "0.75 eV": 59, "1 eV": 35, "1.25 eV": 25, "1.5 eV": 19, "2 eV": 11, "3 eV": 12, "5 eV": 11}, "plasmonic_quality_−ε1/ε2_at_633_nm": 0.22, "colour_CIELAB": {"L*": 71, "a*": 9, "b*": 1, "C*": 9}, "sunlight_absorbed_by_an_opaque_piece_percent": 42, "daylight_through_a_10_nm_film_percent": 40, "absorption_of_a_small_sphere_in_water_um2_per_um3": {"400 to 700 nm": 18, "700 to 1350 nm": 6.2}, "mean_interband_ε2_from_800_to_2500_nm": 42}, "structure": {"cell": {"a": 3.447}, "sites": [["Gd", "1a", 0, 0, 0], ["Rh", "1b", 0.5, 0.5, 0.5]], "relaxed_in": "r²SCAN", "starting_structure": "a measured one from the Crystallography Open Database"}, "ground_state": {"method": "r²SCAN", "program": "dft", "energy_above_hull_meV_per_atom": 0, "magnetic_order": "ferromagnetic"}, "notes_on_the_results": {"notes": ["The mean ε₁ first rises through zero at 2.19 eV, but with an ε₂ of 10 that is too damped to count as a plasmon. The lowest zero that is sharp, or has little loss, is the plasmon at 11.27 eV.", "Up to 8 eV, the mean ε₂ of the transitions between bands has a local peak of 15 at 3.6 eV. It is already over 1 at 0.3 eV, the lowest energy that is looked at, so no onset is given. A clear window, in which it stays under 1 just above the plasmon, is looked for only where the plasmon lies under 5 eV.", "Between 0.5 and 5 eV, a small sphere of it in water absorbs with its most prominent peak at 2.26 eV, where its cross-section for each volume is 21 μm² per μm³ and ε is 0.73 + 9.9i. By 5 eV that cross-section has risen further, to 48. The sphere's plasmon needs ε₁ near −3.5 and a small ε₂.", "The remaining notes are on the crystal's structure and ground state.", "Learned potentials relaxed some other structures of this formula and put them higher, and DFT didn't calculate them, so one may still be lower."]}, "run_times": {"this_property": ["r²SCAN single point with independent-particle optics (2 atoms, 5,488 k-points, 30 empty bands, spin-polarised): 18 min on 4 vCPUs (Intel Xeon)."]}}